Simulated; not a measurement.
{"formula": "SnSiS3", "space_group": "P2_1/c", "property": "surface energy and band edges", "of": {"face": "(1 1 0)", "termination": "S (out of 3 S), with S at 0.24 Å, S (out of SnS) at 0.38 Å, Si at 1.02 Å, Si at 1.42 Å, S at 2.24 Å, Sn (out of SnS) at 2.71 Å, 2 S (out of 3 S) at 3.07 Å and Sn at 4.06 Å beneath it as cut"}, "method": {"name": "r²SCAN+rVV10 on a slab, with HSE06 for the band edges that are marked so", "program": "dft", "known_error": "In our tests on ten faces, ionisation energies were on average 0.4 eV off in HSE06 and 0.8 in r²SCAN, and up to 1.1 and 1.7 too low (MgO), and seven faces' affinities 0.3 and 0.4 eV off on average, and up to 0.9 and 1.2; the surface energy is untested."}, "notes": ["Layers, chains or molecules can stay where the learned potential left them, with forces under the limit, so the outer atoms' moves are unsure.", "The cut isn't flat, but goes round some atoms.", "The cut breaks 4.8 Sn–S (2.74 to 2.82 Å) bonds per nm², for the two new faces together.", "The slab is bare and stoichiometric. A learned potential (PET-OMat) chose its cut and starting positions, from which r²SCAN+rVV10 relaxed it, with its middle held. A reconstruction may have been missed.", "The values leave out spin–orbit coupling.", "The remaining notes are on the crystal's structure and ground state.", "The gap in r²SCAN+rVV10 is typically 20 to 30% too narrow, by our tests."], "structure": {"cell": {"a": 7.249, "b": 10.421, "c": 6.641, "beta": 105.9}, "sites": [["Sn", "4e", 0.134, 0.0671, 0.2861], ["Si", "4e", 0.3073, 0.7156, 0.4839], ["S", "4e", 0.0551, 0.6739, 0.9043], ["S", "4e", 0.2233, 0.5215, 0.4229], ["S", "4e", 0.4967, 0.7295, 0.7979]], "relaxed_in": "r²SCAN+rVV10", "starting_structure": "a calculated one from the Alexandria database", "slab": {"atoms": 60, "thickness_A": 17.4, "surface_cell": {"a": 6.64, "b": 12.69, "gamma": 99.0}}}, "values": {"surface_energy_J_per_m2": 0.29, "ionisation_energy_eV": 6.26, "electron_affinity_eV": 4.23, "ionisation_energy_hse06_eV": 6.51, "electron_affinity_hse06_eV": 4.02, "gap_at_face_eV": 2.03, "tensile_surface_stress_averaged_over_directions_N_per_m": 0.1, "outer_atoms_move_out_from_slab_middle_A": {"S": -0.01}}, "ground_state": {"method": "r²SCAN+rVV10", "program": "dft", "energy_above_hull_meV_per_atom": 0, "magnetic_order": "none"}, "notes_on_the_results": {"notes": ["Another cut of this face gives 0.26 J/m²."]}, "run_times": {"this_property": ["The learned potential PET-OMat, first guess at the structure, which DFT may not use (20 atoms): 9 s on 4 vCPUs (AMD EPYC).", "The learned potential PET-OMat, screening and relaxations of candidate slabs, 3 runs (at most 128 atoms): from 82 s (1 face) to 8.2 min (16 faces) on 16 vCPUs (AMD EPYC), summing to 11 min.", "r²SCAN+rVV10 relaxation in a fixed cell, 10 runs (cell with vacuum): from 24 s (40 atoms, 6 k-points, 6 steps) to 66 s (60 atoms, 6 k-points, 8 steps) on 16 vCPUs (AMD EPYC), summing to 7.0 min.", "r²SCAN+rVV10 single point, 17 runs: from 6 s (20 atoms, 36 k-points) to 36 s (60 atoms, 8 k-points, cell with vacuum) on 16 vCPUs (AMD EPYC), summing to 4.9 min.", "r²SCAN+rVV10 single point (20 atoms, 32 k-points): 17 s on 4 vCPUs (AMD EPYC).", "r²SCAN+rVV10 single point with band energies, 5 runs (60 atoms, cell with vacuum): from 46 s (12 k-points, bands at 20 k-points) to 74 s (8 k-points, bands at 17 k-points) on 16 vCPUs (AMD EPYC), summing to 4.7 min.", "r²SCAN+rVV10 single point with band energies, 2 runs (20 atoms, bands at 1 k-point): 13 s (20 k-points) and 14 s (24 k-points) on 4 vCPUs (AMD EPYC).", "HSE06 single point with band energies (20 atoms, 24 k-points, bands at 2 k-points): 29 s on 32 vCPUs (AMD EPYC).", "HSE06 single point, 5 runs (40 atoms, cell with vacuum): from 37 s (2 k-points) to 61 s (4 k-points) on 16 vCPUs (AMD EPYC), summing to 3.7 min.", "Together these used 8.7 vCPU-hours.", "These runs were for 5 cuts of its faces together."]}}